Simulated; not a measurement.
{"formula": "Mg2ZnAs2", "space_group": "P3m1", "property": "large polarons", "method": {"name": "r²SCAN, by Fröhlich's model and Feynman's solution of it, from the band masses, the Born charges and the vibrations at Γ", "program": "dft", "known_error": "In our tests on six simple semiconductors and halides, the electrons' coupling lay within 20% of the value that follows from measurements in five (listed by Devreese, arXiv:cond-mat/0004497) and was half of it in CuCl (whose measured phonon we took from memory), and holes, edges of d or f bands and compounds of Pb, Bi or Po weren't tested."}, "notes": ["Spin–orbit coupling is left out. Where an edge is made of the levels of As, other than s levels, it can change that carrier's mass severalfold, and the other values change with the mass.", "Masses are in electron masses, at the polar phonons' energy from each band edge, and α is the Fröhlich coupling. The model leaves out short-range forces, which can trap a carrier whatever its α.", "Here k is in the reciprocal vectors of the cell that is given."], "caution": "Some of these results are doubtful; see the notes after them.", "values": {"electron_frohlich_coupling": 0.569, "electron_polaron_binding_meV": 17, "electron_polaron_mass_m_e": 0.25, "hole_frohlich_coupling": 0.818, "hole_polaron_binding_meV": 24, "hole_polaron_mass_m_e": 0.42, "mean_longitudinal_polar_phonon_meV": 29}, "structure": {"cell": {"a": 4.142, "c": 6.735}, "sites": [["Mg", "1a", 0, 0, 0], ["Mg", "1b", "1/3", "2/3", 0.3626], ["Zn", "1c", "2/3", "1/3", 0.7362], ["As", "1a", 0, 0, 0.6083], ["As", "1c", "2/3", "1/3", 0.1384]], "relaxed_in": "r²SCAN", "starting_structure": "a calculated one from the Materials Project"}, "ground_state": {"method": "r²SCAN", "program": "dft", "energy_above_hull_meV_per_atom": 9, "magnetic_order": "none"}, "notes_on_the_results": {"notes": ["ε∞ is 10.83 and ε₀ is 26.1, and 1/ε∞ − 1/ε₀, as a mean over directions, is 0.0541. The longitudinal polar modes that screen most lie between 20 and 39 meV.", "Electrons, at a point near k = (0.43, 0, 0.35): the conductivity mass is 0.22, and α uses ⟨√m⟩² = 0.24. Summed over the polar modes, α is 0.57, and with a mean phonon of 29 meV the length √(ħ/2mω) is 23.4 Å. The polaron is bound by 16.9 meV, and its mass is 0.25. By direction and band, the masses run from about 0.15 to 0.50 or more, so one mass stands for them only roughly.", "Holes, at Γ: the conductivity mass is 0.33, and α uses ⟨√m⟩² = 0.48. Summed over the polar modes, α is 0.82, and with a mean phonon of 29 meV the length √(ħ/2mω) is 16.4 Å. The polaron is bound by 24.3 meV, and its mass is 0.42. With the band's anisotropy, the coupling adds to the polaron's mass, to first order, as α = 1.30 would in a round band. By direction and band, the masses run from about 0.070 to 1.5 or more, so one mass stands for them only roughly.", "Each band within 0.12 eV of an edge is calculated out to 0.4 Å⁻¹ from it, and interpolated smoothly between the calculated directions. The conductivity mass is from the carriers' mean squared speed in those bands, by Boltzmann's weights. Their kT is set to two fifths of the phonons' energy, so that a parabolic band's current would be carried at that energy.", "For the coupling and the range of masses, a band is taken as a parabola in each direction, which understates α and the polaron's mass where it flattens further out. Where it doesn't reach the phonons' energy, the parabola is fitted where it comes nearest to that, and is rough. In the coupling, a split-off band counts by its Boltzmann factor at 300 K, or is left out if it's over 0.04 eV away and flat in some direction. A polaron's mass is the conductivity mass times the factor that Feynman's whole solution gives for the ellipsoid that best fits its band.", "With so narrow a calculated gap, ε∞ and a light band's mass can be far off, and the polarons' values with them.", "The remaining notes are on the crystal's structure and ground state.", "At its size, the gap in r²SCAN is typically 20 to 40% too narrow, by our tests, and can be under half the real one."]}, "run_times": {"this_property": ["r²SCAN DFPT Γ-point phonons, permittivity and Born charges with their ground state (5 atoms, 288 k-points, 1,536-point k-mesh for the density and further k-points of its own for the field's response): 1.7 min on 4 vCPUs (AMD EPYC).", "r²SCAN single point with band energies, 3 runs (5 atoms, 144 k-points): from 6 s (bands at 1 k-point) to 14 s (bands at 197 k-points) on 4 vCPUs (AMD EPYC), summing to 30 s.", "Together these used 8.9 vCPU-minutes."]}}